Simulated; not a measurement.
{"formula": "TaCoAs", "space_group": "P-62m", "property": "orbital make-up of the electronic states", "method": {"name": "r²SCAN, with Löwdin's projections of the states", "program": "our DFT code", "known_error": "In our tests on 61 crystals, our DFT code and VASP agreed within 0.05 eV on a centre and 1 point on a share nine times in ten, but another choice of orbitals often changes a share by 10 to 60% of itself, and typically moves a centre by 0.1 eV, or by 0.3 for an early metal's d and 0.7 for a metal's p."}, "notes": ["Our DFT code projects the states on free atoms' orbitals, made orthogonal by Löwdin's method, and our own script averages over energy, so counts and shares are approximate.", "A shell's centre is the mean energy of the middle 80% of its filled states, over all its element's atoms, and its marks are the means around their 10% and 90% points. Its count includes its share of the bonds, so a formally empty shell has one too.", "Energies are from the Fermi level, and states are counted down to −12 eV, or −17 for Ta 5d, As 4s and As 4p. A shell may have gaps between its marks, so its centre is a mean and needn't be a level. Weight in a distant band can pull a mark far out, and the centre too.", "Densities of states are of both spins, and are converged to about 5%, except beside narrow peaks and in dips. Those at the Fermi level are averaged over about 0.1 eV, so beside a steep edge they take in its tail.", "The rest of the states lies in shells that aren't named, such as most elements' outer s, or in no orbital, as between the atoms. Most metals' empty p shells aren't projected on, so their neighbours' counts and shares take in part of that weight.", "These states are calculated without spin–orbit coupling, which would split Ta 5d.", "The remaining notes are on the crystal's structure and ground state.", "r²SCAN puts the magnetic metals Cr, Fe and Co too low in energy beside many of their compounds, so one that has been made can seem unstable, most of all where that element is among its competing phases."], "caution": "The crystal's structure or ground state is in some doubt; see the notes after the results.", "values": {"filled_shells": {"Ta 5d": {"electrons_per_atom": 4.3, "centre_eV": -3.35, "lower_mark_eV": -8.2, "upper_mark_eV": -0.5}, "Co 3d": {"electrons_per_atom": 8.0, "centre_eV": -1.95, "lower_mark_eV": -4.0, "upper_mark_eV": -0.6}, "As 4s": {"electrons_per_atom": 1.4, "centre_eV": -13.29, "lower_mark_eV": -14.2, "upper_mark_eV": -9.9}, "As 4p": {"electrons_per_atom": 3.6, "centre_eV": -5.72, "lower_mark_eV": -7.7, "upper_mark_eV": -3.3}}, "states_at_the_fermi_level_per_eV_per_atom": 0.7, "mean_states_per_eV_per_atom_in_ranges_from_the_fermi_level": {"−1.5 to 0 eV": 0.88, "−0.3 to 0 eV": 0.76, "0 to 0.3 eV": 0.71, "0 to 1.5 eV": 0.66}, "shares_at_the_fermi_level_percent": {"Ta 5d": 47, "Co 3d": 44, "As 4p": 3, "As 4s": 1, "the rest": 5}, "states_at_the_fermi_level_per_eV_per_atom_of_its_element": {"Ta 5d": 0.98, "Co 3d": 0.92, "As 4s": 0.028, "As 4p": 0.061}}, "structure": {"cell": {"a": 6.205, "c": 3.739}, "sites": [["Ta", "3f", 0.4097, 0, 0], ["Co", "3g", 0.739, 0, 0.5], ["As", "1a", 0, 0, 0], ["As", "2d", "1/3", "2/3", 0.5]], "relaxed_in": "r²SCAN", "starting_structure": "a calculated one from the Open Quantum Materials Database"}, "ground_state": {"method": "r²SCAN", "program": "our DFT code", "energy_above_hull_meV_per_atom": 146, "magnetic_order": "none"}, "notes_on_the_results": {"notes": ["Within 1.5 eV of the Fermi level the density of states, per eV and atom and averaged over about 0.1 eV, is highest (1.45) at the lower end of that range. Within 1.5 eV of the Fermi level it is lowest (0.47) at the upper end of that range.", "The remaining notes are on the crystal's structure and ground state.", "Another structure of this formula, one from the Materials Project in space group Pnma, lies 81 meV per atom below the crystal."]}, "run_times": {"this_property": ["Our DFT code, r²SCAN single point with density of states (9 atoms, 490 k-points, 2,592-point k-mesh for the density of states): 53 s on 4 vCPUs (AMD EPYC)."]}}